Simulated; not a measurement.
{"formula": "La12Ir6In", "space_group": "Im-3", "property": "Mössbauer parameters", "of": {"nucleus": "193Ir"}, "method": {"name": "r²SCAN", "program": "dft", "known_error": "These runs use's own PAW data, which differ from the ground state's."}, "notes": ["Spin–orbit coupling is left out, which can move the gradients at and beside Ir and In. In our tests it moved some heavy elements' by next to nothing, and Bi's in Bi₂Se₃ by over half."], "values": {"sites": {"Ir": {"isomer_shift_mm_per_s": 2.6, "quadrupole_splitting_mm_per_s": 4.46, "Vzz_1e21_V_per_m2": 28.6, "asymmetry": 0.26, "Vzz_axis": "along ⟨100⟩"}}}, "structure": {"cell": {"a": 10.447}, "sites": [["La", "24g", 0, 0.187, 0.3115], ["Ir", "12e", 0.131, 0, 0.5], ["In", "2a", 0, 0, 0]], "relaxed_in": "r²SCAN", "starting_structure": "a guess, made by putting other elements into a known structure and scaling its cell"}, "ground_state": {"method": "r²SCAN", "program": "dft", "energy_above_hull_meV_per_atom": 63, "magnetic_order": "none"}, "notes_on_the_results": {"notes": ["The parameters are for atoms at rest. Velocities are for the γ ray of 73 keV. The splitting has the sign of eQVzz, for the ground level's tabulated quadrupole moment Q of +751 mb (Stone, IAEA, INDC(NDS)-0833, 2021).", "By Löwdin's projections in the DFT code, Ir's d orbitals hold 8.10 electrons, and dxy + dx²−y² − (dxz + dyz)/2 − dz² is −0.02, with z along the axis of Vzz. These counts move charge from anions to cations, so they compare only between sites with like neighbours, and to about 0.03 electron. A positive imbalance makes Vzz more positive, but uneven p orbitals, which aren't counted, often outweigh it.", "The isomer shift is against Ir metal, from the density at the nucleus by a straight line that is fitted to the measured shifts of 7 sites. So few sites make the known error itself unsure, and five of them are complex ions, which we calculated in salts of our own choice."]}, "run_times": {"this_property": ["r²SCAN single point with electric field gradients (19 atoms, 7×7×7 k-mesh): 94 s on 4 vCPUs (Intel Xeon).", "r²SCAN single point with electric field gradients on a coarser k-mesh as a check (19 atoms, 6×6×6 k-mesh): 2.0 min on 4 vCPUs (Intel Xeon).", "r²SCAN single point (19 atoms, 6×6×6 k-mesh): 33 s on 16 vCPUs (Intel Xeon).", "Together these used 23 vCPU-minutes."]}}